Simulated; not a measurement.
{"formula": "Ag6CdF12", "space_group": "R-3", "property": "plasma frequency and Fermi velocity", "method": {"name": "r²SCAN", "program": "The DFT code and BoltzTraP2 26.3.1", "known_error": "In our tests on 28 metals, its plasma frequencies missed the measured ones by 13% in the median and were mostly too high, most of all in the magnets Fe and FeSn, at 1.7 and 2.6 times the measured."}, "notes": ["BoltzTraP2 interpolated the bands from 376 irreducible k-points. The sums over the Fermi surface are at 300 K, without spin–orbit coupling. The plasma frequency is Drude's, unscreened. All electrons are taken to have one mean free path λ, which isn't calculated. Correlations that make electrons heavier are left out.", "These are the figures of the magnetic order that is given, and can change much with that order.", "The remaining notes are on the crystal's structure and ground state.", "Without a U, r²SCAN can turn an insulating oxide or halide with moments into a metal.", "r²SCAN can give a metal moments that are too large, or that the real one lacks, and can choose the wrong order."], "values": {"plasma_frequency_eV": 0.57, "rms_fermi_velocity_1e5_m_per_s": 0.72, "resistivity_times_mean_free_path_1e-16_ohm_m2": 115, "lowest_plasma_frequency_eV": 0.47, "highest_plasma_frequency_eV": 0.62, "resistivity_times_mean_free_path_along_best_axis_1e-16_ohm_m2": 102, "resistivity_times_mean_free_path_along_worst_axis_1e-16_ohm_m2": 158, "spin_polarisation_of_current_percent": -100}, "structure": {"cell": {"a": 10.113, "c": 9.566}, "sites": [["Ag", "18f", 0.0391, 0.2593, 0.6539], ["Cd", "3a", 0, 0, 0], ["F", "18f", 0.0146, 0.1901, 0.8753], ["F", "18f", 0.0094, 0.2171, 0.3898]], "relaxed_in": "r²SCAN", "starting_structure": "a calculated one from the Alexandria database"}, "ground_state": {"method": "r²SCAN", "program": "dft", "energy_above_hull_meV_per_atom": 38, "magnetic_order": "ferromagnetic"}, "notes_on_the_results": {"notes": ["The plasma frequency is 0.62 eV in the ab plane and 0.47 along c, with a root mean square of 0.57.", "The resistivity times λ is 102 × 10⁻¹⁶ Ω m² in the ab plane and 158 along c, with a harmonic mean of 115.", "The mean plasma frequency is 0.00 eV for the majority spin and 0.57 eV for the minority spin, which add in squares. In these sums the two spins have 0.00 and 0.35 states per eV and atom. With one relaxation time, the current's spin polarisation is 100%, in favour of the minority spin."]}, "run_times": {"this_property": ["r²SCAN single point with band energies, 6 runs (19 atoms, 432 k-points, spin-polarised): from 56 s (bands at 50 k-points) to 2.2 min (bands at 320 k-points) on 16 vCPUs (Intel Xeon), summing to 10 min.", "BoltzTraP2, band interpolation and Boltzmann transport, 3 runs (19 atoms, 6 bands): from 5 s (50 irreducible k-points) to 6 s (376 irreducible k-points) on 4 vCPUs (Intel Xeon), summing to 17 s.", "Together these used 2.7 vCPU-hours."]}}